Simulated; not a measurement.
{"formula": "BaCuSeF", "space_group": "P4/nmm", "property": "the gap in a hybrid whose share of exact exchange follows the crystal's screening", "method": {"name": "a dielectric-dependent hybrid, starting from the crystal as relaxed in r²SCAN", "program": "dft", "run_in": "DD-r²SCANH with spin–orbit coupling", "in_general": "DD-r²SCANH is r²SCAN with a share 1/ε∞ of exact exchange at every range. Elements beyond Ni bring spin–orbit coupling, except beside some lanthanides. Zero-point motion, narrowing wide gaps by up to 1 eV, is omitted. Allowing for both, over 39 solids (Riemelmoser et al., 2026, Nat. Commun. 17, 8323) its mean error was 0.1 eV for gaps under 4.5 eV and 0.4 above. HSE06 rivals it only below 2 eV. The DFT code gives the permittivity and the levels, and our own scripts find the band edges among them.", "caveats": ["This hybrid has no fitted number, but its authors chose r²SCAN as its base by agreement with measured band gaps, and this crystal may have been among those compared."]}, "notes": ["The DFT code calculated the crystal as relaxed in r²SCAN, with no atom moved, in the dielectric-dependent hybrid DD-r²SCANH, which here is r²SCAN with 18.4% exact exchange at every range."], "values": {"band_gap_by_DD-r²SCANH_in_eV": 2.94, "excess_of_the_least_direct_gap_over_the_band_gap_by_DD-r²SCANH_in_eV": 0, "electronic_permittivity_by_r²SCAN": 5.45}, "structure": {"origin_choice": 2, "cell": {"a": 4.221, "c": 9.17}, "sites": [["Ba", "2c", 0.25, 0.25, 0.3288], ["Cu", "2a", 0.75, 0.25, 0], ["Se", "2c", 0.25, 0.25, 0.8483], ["F", "2b", 0.75, 0.25, 0.5]], "relaxed_in": "r²SCAN", "starting_structure": "a calculated one from the Materials Project"}, "notes_on_the_results": {"notes": ["That share is the inverse of the electronic permittivity, which by perturbation theory in r²SCAN is 5.45, the mean of the principal values 4.26, 6.04 and 6.04.", "Band gap in DD-r²SCANH, with spin–orbit coupling: 2.94 eV, direct, at Γ. Without the coupling the band gap is 3.01 eV."]}, "run_times": {"this_calculation": ["r²SCAN DFPT permittivity and Born charges with their ground state (8 atoms, 100 k-points, further k-points of its own for the field's response): 78 s on 4 vCPUs (AMD EPYC).", "r²SCAN-based global hybrid single point (8 atoms, 64 k-points): 23 s on 16 vCPUs (Intel Xeon).", "r²SCAN+SOC single point with band energies (8 atoms, 75 k-points, with a search for the band edges over many further k-points): 8 s on 16 vCPUs (Intel Xeon).", "r²SCAN-based global hybrid+SOC single point (8 atoms, 64 k-points): 3.3 min on 16 vCPUs (Intel Xeon).", "Together these used 67 vCPU-minutes."]}}